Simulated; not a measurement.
{"material": "amorphous In₆₄Sn₃₆ oxide", "nominal_atomic_percent": {"In": 23.88, "O": 62.69, "Sn": 13.43}, "how_its_cells_were_made": "The learned potential PET-MAD-S 1.6 cooled 6 melts of about 100 atoms (starting temperature 3600 to 4000 K) at 80 to 89 K/ps, with its pressure corrected to DFT's, to 45% of their starting temperature, and then to 300 K in a few ps. VASP, in r²SCAN+rVV10 without spin, then relaxed each glass's atoms and volume at 0 K. Springs kept the hot anions from pairing. So fast a quench leaves more disorder than a real glass has, and the composition may really crystallise or unmix.", "cell": "Number 1 of 6. One cell's values scatter about the glass's.", "atoms_in_the_cell": {"In": 24, "O": 62, "Sn": 13}, "structure": {"method": "A learned potential's quench, last relaxed in r²SCAN+rVV10 by our DFT code.", "cubic_cell_side_angstrom": 10.967, "positions_angstrom": {"In": [[8.44, 7.52, 6.5], [9.44, 4.08, 7.1], [0.89, 3.9, 4.41], [5.27, 8.23, 5.75], [10.35, 7.79, 9.13], [3.51, 1.43, 9.92], [7.48, 5.7, 9.72], [2.46, 2.46, 1.82], [1.71, 4.25, 9.78], [3.69, 5.47, 3.67], [4.68, 4.72, 0.48], [6.52, 7.29, 2.22], [0.56, 10.35, 10.49], [10.25, 9.16, 2.31], [4.13, 6.62, 8.69], [0.71, 1.65, 7.53], [5.94, 10.21, 8.07], [2.67, 0.87, 4.81], [1.38, 6.29, 6.73], [5.01, 10.8, 2.41], [3.29, 3.5, 6.7], [9.38, 6.16, 1.08], [8.18, 4.26, 3.85], [7.77, 9.45, 0.18]], "O": [[9.41, 0.07, 3.85], [8.18, 1.93, 9.74], [2.61, 7.12, 2.52], [5.48, 5.76, 9.9], [6.85, 2.92, 2.72], [8.77, 4.48, 10.94], [2.17, 4.31, 2.74], [9.9, 8.97, 10.93], [7.02, 9.15, 6.4], [9.23, 8.5, 4.75], [7.8, 10.03, 9.17], [10.56, 7.56, 6.94], [7.58, 4.19, 8.11], [5.14, 3.65, 7.72], [8.14, 5.93, 2.72], [2.86, 5.81, 10.82], [10.75, 3.83, 8.8], [7.26, 3.13, 5.42], [1.42, 10.84, 6.42], [9.46, 10.22, 6.76], [8.01, 5.59, 5.75], [5.19, 5.66, 2.2], [6.34, 8.42, 3.95], [6.36, 0.32, 4.04], [8.57, 6.93, 8.52], [5.54, 6.52, 7.04], [1.62, 2.49, 5.82], [0.75, 3.04, 0.36], [5.32, 0.91, 9.26], [7.07, 1.05, 7.38], [5.03, 4.28, 4.88], [3.88, 7.29, 4.68], [0.09, 10.96, 1.47], [3.37, 3.16, 0.09], [8.16, 9.16, 2.25], [4.91, 8.68, 9.4], [3.5, 10.17, 3.84], [6.64, 0.24, 0.99], [0.13, 6.27, 10.47], [1.96, 8.77, 0.33], [6.12, 3.24, 10.69], [7.63, 7.24, 0.33], [2.45, 5.08, 5.36], [1.27, 1.66, 3.32], [1.76, 8.32, 5.86], [0.49, 9.46, 8.59], [2.37, 7.57, 8.3], [2.63, 5.06, 8.06], [9.71, 2.01, 7.0], [2.68, 10.53, 9.41], [4.19, 1.81, 3.03], [10.82, 4.97, 5.92], [10.88, 7.14, 2.1], [3.56, 0.27, 0.8], [2.35, 2.42, 8.53], [4.3, 1.76, 5.79], [10.01, 3.26, 3.57], [4.22, 9.7, 6.89], [9.19, 1.99, 1.17], [5.12, 8.91, 1.37], [0.7, 9.43, 3.84], [10.59, 0.99, 9.39]], "Sn": [[7.21, 2.11, 0.92], [10.32, 1.41, 2.74], [9.95, 2.84, 10.39], [10.87, 9.32, 5.75], [3.82, 9.4, 10.88], [5.69, 2.27, 4.39], [7.77, 9.85, 4.25], [6.46, 2.48, 8.71], [8.86, 0.51, 8.15], [2.49, 8.49, 3.94], [2.37, 9.45, 7.68], [6.3, 4.74, 6.43], [1.53, 6.89, 0.88]]}}, "density": {"method": "The volume that VASP's r²SCAN+rVV10 gave after the learned potential's quench.", "known_error": "It was 4% from the measured density (root mean square) in 45 oxide glasses and dense films.", "g_per_cm3": 6.66}, "thermal_conductivity": {"method": "Calculated by the harmonic theory of Allen and Feldman, in r²SCAN+rVV10 without spin, by our plane-wave PAW DFT code. That relaxed the cell's atoms again at its volume, to 0.003 eV/Å, and found its force constants by perturbation theory, at 500 eV and Γ. They were interpolated to 4×4×4 wavevectors, with the long-ranged forces of the Born charges. A mode's diffusivity sums its couplings to the others by the heat flux, and we gave that sum's delta function a Gaussian's standard deviation of 1 meV, which is four spacings of the lower half of the modes. The modes have Bose–Einstein statistics, and the structure is frozen at every temperature. Anharmonicity, the long free paths of sound waves, any electrons' heat and a film's interfaces are left out.", "known_error": "It usually reads low, and it failed its check on films. For about 55 bulk oxide glasses at room temperature, it gave a median 0.8 of the measured value, and 0.65 to 1.1 for eight in ten. About a quarter of those were measured as diffusivities, which we multiplied by our own heat capacities. For 19 oxide and nitride films the median was 0.8 too, but that range was 0.5 to 1.6, and it predicted the changes between one laboratory's films no better than assuming none. In–Zn and In–Ga–Zn oxides read 0.45 to 0.75, and no oxide of Hf or Zr could be checked. Other temperatures are nearly unchecked, and the cold values can be much lower still, as Si₃N₄'s was at 100 K.", "cautions": ["Some of these results are doubtful; see the notes after them."], "at_300_k_w_per_m_k": 0.782, "along_x_y_and_z_at_300_k_w_per_m_k": [0.828, 0.763, 0.755], "by_temperature_w_per_m_k": {"100 K": 0.445, "150 K": 0.58, "200 K": 0.673, "250 K": 0.737, "300 K": 0.782, "400 K": 0.836, "500 K": 0.866, "600 K": 0.883}, "notes_on_the_results": {"cautions": ["In this cell, the Bragg reflections are near or over our limit for a glass, so there may be some crystalline order."]}}, "dielectric_response": {"method": "Perturbation theory in r²SCAN+rVV10 by our DFT code, on a shifted 2×2×2 mesh, with the ions' part from the harmonic modes at Γ. One soft mode can dominate that part in a cell.", "known_error": "These weren't themselves checked against measurements. In 356 oxide cells both constants were a median 2% above those of a method in VASP, whose static constant erred by about 25% against measured oxides. That one was 1.6 to 1.8 times too high for five of nine films with much La or Zr, and only 0.4 to 0.6 of the four highest measured constants, those of Nb₂O₅, SrTa₂O₆, LaLuO₃ and a bismuth borate.", "electronic_dielectric_constant": 4.36, "static_dielectric_constant": 14.8, "mean_born_charges_e": {"In": 3.29, "O": -2.11, "Sn": 3.98}}, "run_times": ["r²SCAN+rVV10 relaxation, perturbation theory with a field and Allen–Feldman sums in our DFT code (99 atoms): 726 s on 16 vCPUs (AMD EPYC)."]}